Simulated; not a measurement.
{"step": "a step that breaks Ge5–Ge6 and O194–H196 and forms Ge5–H196 and Ge6–H196, which the search gave in place of Ge–Ge + H₂O → Ge–OH + H–Ge", "site": "one of the stack's own Ge–Ge bonds", "place": "1.1 Å into the Ge from interface 2, Ge(001) under nitrided GeO₂", "stack": "nitrided GeO₂ on Ge(001)", "model": "The clean cell has 193 atoms and is 11.4 × 11.4 Å in the plane. It repeats 17 Å of Ge and 11 Å of amorphous GeO₂, with no vacuum. In the plane the Ge has r²SCAN's lattice constant (a = 5.677 Å). The film is one small, fully bonded network of about 3.6 g/cm³, which stands in for the glass. It has five N atoms near interface 1 and three near interface 2, but its band edges and permittivity are taken as the pure oxide's. The channel's atoms with one, two and three bonds to O or N number 1, 7 and 0 at interface 1, and 4, 3 and 1 at interface 2. The cell is one of 48 networks that were annealed by switching bonds under a model of springs, with four H atoms on chosen sorts of site. The learned potential PET-MAD relaxed the lowest, and r²SCAN chose among eight for a low energy, a clean gap, a small field in the channel and a usual density. The cell was aged until 47 anneals and pushes with PET-MAD proposed nothing that r²SCAN put 0.01 eV lower. r²SCAN then relaxed its atoms and its period. A real interface has many local structures, and this is only one.", "method": "Plane-wave PAW DFT in our DFT code, with waves that fade out about a cutoff of 510 eV and end at 561, the one k-point (¼, ¼, ¼) and 0.01 eV of Gaussian smearing. A model of springs sketched routes for this step, with its possible partners and the sides from which they meet. PET-MAD and another learned potential followed those, and proposed 8 routes. The meta-GGA r²SCAN took a single point at each one's top, and relaxed the ends of each, with all atoms free in a fixed lattice. It ran a climbing-image nudged elastic band of five inner images on 1 of them. The screened hybrid HSE06 then relaxed that route's ends and band again. The values in the double range-separated hybrid HISS are single points on HSE06's structures. The values in r²SCAN+rVV10 and the GGA RPBE are single points on r²SCAN's structures. The periodic images of each stage's fitted dipole are removed by this study's own model of layered dielectrics. Every functional's start, top and end were solved with a search for lower electronic states. This is one step at one site of one model, and another mechanism can be lower. The energies have no vibrations, tunnelling or temperature.", "known_errors": "Against 10 measured activation energies of H₂'s reaction with dangling bonds and of the H's loss, with zero-point terms, HSE06 was 0.35 eV off on average (16% of their size). That missed our marks, but beat predicting no change between like cases. The others' mean misses were: HISS 0.36 eV (17%), r²SCAN 0.39 eV (18%). At the Si and Ge of a channel, its barriers counted from H₂ in the gas were on average 0.33 eV too low (21%), and its energies to free an H atom 0.48 eV too high (18%). Some of the measured barriers count from H₂ dissolved in the oxide, which could move that first error by 0.1 eV (6%) either way. Those are all in Si, SiGe, SiC or SiO₂, and no other material's, passivant's or step's energy was checked. In 162 cases drawn at random, a wider search from another seed found a top over 0.1 eV lower in r²SCAN for 11, by up to 1.05 eV (65% of its barrier). In 124 cases, VASP's r²SCAN barrier on the same structures differed by 0.01 eV on average (0.9%).", "notes": ["The path was begun for the named step, so a more direct one between these ends can be much lower.", "In HSE06 and r²SCAN the step between the relaxed ends differs from its name, as Ge6–H196 also forms and Ge6–O194 is parted at both ends."], "conventions": "The reaction energy is the end's less the start's. Each is this route's own local minimum, with the reactants or the products side by side, and their lowest form can lie well under it. Atoms keep their numbers in the clean stack, but for added ones and the site's own H, which follow those, and z runs across the layers. Each near atom is given in one periodic image, so a bond may cross the cell's edge. An IAO charge is an atom's charge in our DFT code's intrinsic atomic orbitals.", "bonds_in_HSE06": {"broken": ["Ge5–Ge6", "O194–H196"], "formed": ["Ge5–H196", "Ge6–H196"]}, "barrier_eV": {"HSE06": 2.25, "HISS": 2.45, "r²SCAN": 2.1, "r²SCAN+rVV10": 2.08, "RPBE": 2.04}, "reverse_barrier_eV": {"HSE06": 1.2, "HISS": 1.38, "r²SCAN": 1.18, "r²SCAN+rVV10": 1.16, "RPBE": 1.07}, "reaction_energy_eV": {"HSE06": 1.05, "HISS": 1.08, "r²SCAN": 0.92, "r²SCAN+rVV10": 0.92, "RPBE": 0.97}, "eV over the neutral site alone and H₂O in the gas": {"start": {"HSE06": 0.24, "HISS": 0.21, "r²SCAN": -0.06, "r²SCAN+rVV10": -0.29, "RPBE": 0.72}, "top": {"HSE06": 2.49, "HISS": 2.66, "r²SCAN": 2.03, "r²SCAN+rVV10": 1.79, "RPBE": 2.76}, "end": {"HSE06": 1.29, "HISS": 1.28, "r²SCAN": 0.85, "r²SCAN+rVV10": 0.63, "RPBE": 1.69}}, "agreement_of_the_functionals": {"spread_of_the_barrier": "0.41 eV, or 18% of HSE06's barrier", "all_give_the_reaction_energy_one_sign": true}, "paths": {"HSE06": {"distance_along_it_angstrom": [0.0, 1.59, 2.79, 3.83, 4.92, 6.25, 8.06], "uncorrected_energy_eV": [0.0, 0.1, 0.24, 0.3, 0.48, 2.25, 1.06], "lengths_angstrom": {"Ge5–Ge6": [2.47, 2.47, 2.47, 2.48, 2.49, 2.8, 3.32], "Ge5–H196": [4.41, 3.93, 3.3, 2.93, 2.74, 1.84, 1.67], "Ge6–O194": [3.29, 3.1, 3.12, 3.16, 3.07, 2.79, 3.1], "Ge6–H196": [4.25, 4.06, 3.85, 3.35, 2.7, 1.87, 1.77], "O194–H196": [0.98, 0.97, 0.96, 0.96, 0.96, 1.5, 3.25]}}, "r²SCAN": {"distance_along_it_angstrom": [0.0, 1.61, 3.22, 4.89, 6.3, 7.77, 8.26], "uncorrected_energy_eV": [0.0, 0.14, 0.26, 0.44, 2.1, 0.96, 0.92], "lengths_angstrom": {"Ge5–Ge6": [2.47, 2.48, 2.48, 2.49, 2.78, 3.32, 3.33], "Ge5–H196": [4.39, 3.88, 2.94, 2.82, 1.85, 1.67, 1.66], "Ge6–O194": [3.27, 3.1, 3.17, 3.12, 2.8, 3.03, 3.1], "Ge6–H196": [4.24, 4.06, 3.63, 2.75, 1.87, 1.74, 1.77], "O194–H196": [0.99, 0.97, 0.97, 0.97, 1.52, 2.93, 3.21]}}}, "hydrogen's_vibrations_in_r²SCAN": {"moving_atoms_with_all_others_held": ["H196"], "harmonic_modes_per_cm": {"start": [741, 1333, 3194], "top": ["1061i", 1090, 1155], "end": [615, 901, 1676]}, "zero_point_energy_to_add_eV": {"barrier": {"H": -0.187, "D": -0.133}, "reverse_barrier": {"H": -0.059, "D": -0.042}, "reaction_energy": {"H": -0.129, "D": -0.091}}}, "rates": {"about": "Estimates as (kT/h) exp(−barrier/kT), with any zero-point term above, and with no entropy or tunnelling. They are for atoms that already lie as at that end, so the supply of a reactant isn't in them. A barrier under 0.15 eV has none, nor has a path with no top between its ends, or an end that is held or that lies over a dip. The isotope ratio is from the harmonic partition functions of the modes above. An error of 0.1 eV is a factor of 18 at 125 °C, and of 6 at 400 °C.", "forward at 125 °C": {"log10_per_second": {"HSE06": -13.2, "HISS": -15.7, "r²SCAN": -11.3, "r²SCAN+rVV10": -11.0, "RPBE": -10.5}, "spread_in_decades": 5.2, "rate_over_that_with_D_for_every_moving_H": 5.1}, "forward at 400 °C": {"log10_per_second": {"HSE06": -2.3, "HISS": -3.8, "r²SCAN": -1.2, "r²SCAN+rVV10": -1.0, "RPBE": -0.7}, "spread_in_decades": 3.1, "rate_over_that_with_D_for_every_moving_H": 2.7}, "reverse at 125 °C": {"log10_per_second": {"HSE06": -1.5, "HISS": -3.8, "r²SCAN": -1.3, "r²SCAN+rVV10": -1.0, "RPBE": 0.1}, "spread_in_decades": 3.9, "rate_over_that_with_D_for_every_moving_H": 1.8}, "reverse at 400 °C": {"log10_per_second": {"HSE06": 4.6, "HISS": 3.3, "r²SCAN": 4.8, "r²SCAN+rVV10": 4.9, "RPBE": 5.6}, "spread_in_decades": 2.3, "rate_over_that_with_D_for_every_moving_H": 1.6}}, "electrons_in_HSE06": {"gap of Ge, eV": 0.67, "start": {"iao_charges": {"O194": -0.68, "H195": 0.42, "H196": 0.4, "Ge5": 0.38, "Ge6": 0.47}}, "top": {"iao_charges": {"O194": -0.75, "H195": 0.39, "H196": 0.15, "Ge5": 0.44, "Ge6": 0.57}}, "end": {"iao_charges": {"O194": -0.83, "H195": 0.38, "H196": -0.14, "Ge5": 0.61, "Ge6": 0.72}}}, "ends_in_HSE06": {"start": [{"atom": "O194", "bonds_angstrom": {"H195": 0.964, "H196": 0.982, "Ge134": 2.092}, "bond_angles_degrees": [107.6, 114.8, 114.8]}, {"atom": "H195", "bonds_angstrom": {"O194": 0.964}}, {"atom": "H196", "bonds_angstrom": {"O194": 0.982}}, {"atom": "Ge5", "bonds_angstrom": {"N106": 1.849, "Ge13": 2.423, "Ge14": 2.428, "Ge6": 2.47}, "bond_angles_degrees": [97.1, 103.7, 107.6, 111.9, 113.4, 120.5]}, {"atom": "Ge6", "bonds_angstrom": {"O174": 1.781, "Ge16": 2.429, "Ge9": 2.457, "Ge5": 2.47}, "bond_angles_degrees": [95.5, 106.1, 108.1, 111.7, 111.9, 121.2]}], "end": [{"atom": "O194", "bonds_angstrom": {"H195": 0.965, "Ge134": 1.798}, "bond_angles_degrees": [105.4]}, {"atom": "H195", "bonds_angstrom": {"O194": 0.965}}, {"atom": "H196", "bonds_angstrom": {"Ge5": 1.667, "Ge6": 1.769}, "bond_angles_degrees": [150.2]}, {"atom": "Ge5", "bonds_angstrom": {"H196": 1.667, "N106": 1.809, "Ge13": 2.417, "Ge14": 2.428}, "bond_angles_degrees": [87.9, 93.3, 102.1, 114.4, 118.1, 125.8]}, {"atom": "Ge6", "bonds_angstrom": {"O174": 1.718, "H196": 1.769, "Ge16": 2.413, "Ge9": 2.454}, "bond_angles_degrees": [87.3, 90.2, 92.5, 107.9, 119.4, 132.7]}]}, "near_atoms_in_HSE06_angstrom": {"start": {"H196": [1.2, -0.99, -2.57], "O194": [0.98, -0.27, -1.93], "Ge5": [-1.68, -0.15, 0.68], "Ge6": [0.07, 1.59, 0.62], "H195": [1.74, 0.32, -1.9], "O174": [-0.01, 1.86, -1.14], "N106": [-1.98, -0.23, -1.14], "Ge134": [-0.86, 0.67, -2.27], "Ge9": [2.1, 0.68, 1.67], "Ge14": [-0.6, -2.0, 1.84], "H99": [0.66, -3.15, -0.87], "Ge1": [3.16, -1.16, 0.39], "Ge22": [0.75, -0.62, 3.31], "O160": [-0.79, -0.47, -3.68], "Ge119": [-3.44, -1.11, -1.75], "Ge13": [-3.58, 0.76, 1.87], "Ge16": [-0.82, 3.48, 1.87], "N105": [3.83, -0.82, -1.36], "O166": [-3.9, -1.96, -0.3], "O185": [2.03, -2.38, -3.23], "Ge136": [-1.41, -2.06, -3.9], "Ge21": [-2.23, 2.18, 3.36], "O149": [2.08, 4.2, -0.28], "O188": [-0.41, -3.43, -3.41], "Ge111": [3.67, -2.03, -2.71], "Ge137": [1.24, -3.98, -3.36], "Ge131": [5.0, 0.53, -1.92], "O179": [4.04, 1.45, -3.14]}, "top, those over 0.1 Å from the start": {"H196": [0.0, 0.0, 0.0], "O194": [0.66, -0.21, -1.33], "Ge5": [-1.72, -0.27, 0.62], "Ge6": [0.2, 1.77, 0.58], "H195": [0.78, -1.08, -1.73], "O174": [-0.21, 2.08, -1.1], "N106": [-2.13, -0.11, -1.16], "O160": [-0.61, -0.58, -3.57], "O185": [1.94, -2.41, -3.11], "O188": [-0.45, -3.54, -3.35]}, "end, those over 0.1 Å from the start": {"H196": [-0.75, 0.74, 1.07], "O194": [0.89, -0.1, -1.6], "Ge5": [-1.91, -0.39, 0.67], "Ge6": [0.37, 2.02, 0.6], "H195": [1.11, -0.81, -2.22], "O174": [-0.25, 2.08, -1.0], "Ge134": [-0.68, 0.57, -2.18], "O160": [-0.67, -0.61, -3.6], "Ge16": [-0.87, 3.61, 1.93], "Ge136": [-1.35, -2.15, -3.86], "O188": [-0.42, -3.58, -3.35]}}, "in_a_second_code_eV": {"about": "r²SCAN single points on the same structures, over the start and uncorrected.", "VASP 6.6.1": {"top": 2.11, "end": 0.95}, "our DFT code": {"top": 2.1, "end": 0.92}}, "run_times": ["r²SCAN relaxation in our DFT code (193 atoms): 110 s on 16 vCPUs (AMD EPYC).", "r²SCAN single point with a search for lower states in our DFT code (193 atoms): 179 s on 16 vCPUs (AMD EPYC).", "searches for saddles and their ends with a learned potential, and not DFT (196 atoms): 93 s on one shared H100.", "r²SCAN single point in our DFT code, 8 runs (196 atoms): 55 to 178 s each on 16 vCPUs (AMD EPYC, AMD EPYC 9755, Intel Xeon).", "r²SCAN relaxation of a reaction's end in our DFT code, 16 runs (196 atoms): 131 to 533 s each on 16 vCPUs (AMD EPYC, Intel Xeon).", "search of the reaction's routes with the learned potential PET-MAD (196 atoms): 900 s on 16 vCPUs (AMD EPYC).", "r²SCAN elastic band in our DFT code (196 atoms): 1,473 s on 32 vCPUs (Intel Xeon).", "r²SCAN single point with a search for lower states in our DFT code, 3 runs (196 atoms): 13 to 17 s each on one H100.", "HSE06 relaxation in our DFT code (193 atoms): 240 s on 32 vCPUs (AMD EPYC).", "HSE06 single point with a search for lower states in our DFT code, 4 runs (193 to 196 atoms): 42 to 47 s each on one H100.", "HSE06 relaxation of a reaction's end in our DFT code (196 atoms): 724 s on 32 vCPUs (Intel Xeon).", "HSE06 relaxation of a reaction's end in our DFT code (196 atoms): 29 s on one H100.", "HSE06 elastic band in our DFT code (196 atoms): 136 s on one H100.", "HISS single point with a search for lower states in our DFT code, 4 runs (193 to 196 atoms): 59 to 87 s each on one H100.", "RPBE single point with a search for lower states in our DFT code, 3 runs (196 atoms): 12 to 16 s each on one H100.", "RPBE single point with a search for lower states in our DFT code (193 atoms): 207 s on 16 vCPUs (AMD EPYC).", "r²SCAN+rVV10 single point with a search for lower states in our DFT code, 3 runs (196 atoms): 13 to 17 s each on one H100.", "r²SCAN+rVV10 single point with a search for lower states in our DFT code (193 atoms): 279 s on 16 vCPUs (AMD EPYC).", "r²SCAN displacements of hydrogen in our DFT code, 3 runs (196 atoms): 621 to 835 s each on 16 vCPUs (Intel Xeon, Intel Xeon 6975P-C)."]}